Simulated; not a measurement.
{"formula": "Ti2AgIn3", "space_group": "P4/mmm", "property": "relaxed structure and formation energy", "method": {"name": "r²SCAN", "program": "dft", "known_error": "On alloys and other crystals with few anions or none in our tests, it missed measured formation enthalpies by 0.05 eV per atom and volumes by 1.5% on average. Its competing phases and elements may have used any of our builds. Put on one zero, their energies agreed within 0.13 meV per atom in nine of ten, but about one magnetic run in fifty ended in another state."}, "notes": ["A learned potential took the relaxation's first steps, and DFT finished it. No distortion of lower symmetry was looked for, except any that an order of spins or orbitals brings, so the crystal may be unstable against one.", "The hull is built from a list of measured and predicted phases of these elements, in the same method. Most of those were relaxed by a learned potential and then loosely by DFT, which in a few left the potential's cell as it was.", "In our tests the cohesive energies of 22 transition metals missed by 0.4 eV per atom on average, and a compound carries its elements' errors in proportion.", "The states at the Fermi level are averaged over about 0.1 eV.", "A label such as In1 counts that element's sites, in the structure's order.", "The formation energy is relative to ω-Ti (lower in r²SCAN than its usual form), fcc Ag and tetragonal In.", "Our list of phases has no other structure of this formula, so none was compared."], "caution": "Some of these results are doubtful; see the notes after them.", "values": {"formation_energy_eV_per_atom": -0.173, "energy_above_hull_meV_per_atom": 43, "cohesive_energy_eV_per_atom": 3.41, "band_gap_eV": 0.0, "states_at_fermi_level_per_eV_per_atom": 0.54, "unenhanced_sommerfeld_coefficient_mJ_per_K2_per_mol_of_atoms": 1.27, "density_g_per_cm3": 7.87, "volume_Å3_per_atom": 19.27, "magnetic_order": "antiferromagnetic", "kind_of_order_is_decided_in_this_method": false, "net_moment_μB_per_formula_unit": 0.0, "dimensions_of_bonding": 3, "is_polar": false, "nearest_neighbours_Å": {"Ti–In": 2.99, "Ag–In": 3.02}, "neighbours": {"Ti": "8 In (4 at 2.99 and 4 at 3.00 Å) and 4 Ti at 3.02 Å [cuboctahedron]", "Ag": "8 In at 3.02 Å and 4 Ag at 3.02 Å [cuboctahedron]", "In1": "8 Ti at 3.00 Å and 4 In at 3.02 Å [cuboctahedron]", "In2": "4 Ti at 2.99 Å, 4 Ag at 3.02 Å and 4 In at 3.02 Å [cuboctahedron]"}, "lowest_mixture_of_other_formulas": [{"formula": "TiIn", "space_group": "P4/mmm", "share_of_atoms": 0.476, "formation_energy_eV_per_atom": -0.263, "structure_is_from": "the Materials Project"}, {"formula": "Ti2In5", "space_group": "P4/mbm", "share_of_atoms": 0.333, "formation_energy_eV_per_atom": -0.251, "structure_is_from": "the Materials Project"}, {"formula": "Ag7In", "space_group": "Fm-3m", "share_of_atoms": 0.191, "formation_energy_eV_per_atom": -0.032, "structure_is_from": "Alexandria"}], "energy_above_that_mixture_meV_per_atom": 43}, "structure": {"cell": {"a": 3.024, "c": 12.648}, "sites": [["Ti", "2g", 0, 0, 0.3339], ["Ag", "1a", 0, 0, 0], ["In", "1d", 0.5, 0.5, 0.5], ["In", "2h", 0.5, 0.5, 0.169]], "relaxed_in": "r²SCAN", "before_relaxation": {"source": "a calculated one from the Alexandria database", "space_group": "P4/mmm", "cell": {"a": 3.055, "c": 12.569}, "sites": [["Ti", "2g", 0, 0, 0.3354], ["Ag", "1a", 0, 0, 0], ["In", "1d", 0.5, 0.5, 0.5], ["In", "2h", 0.5, 0.5, 0.1716]]}}, "notes_on_the_results": {"notes": ["The magnetic order is undecided, since the lowest states are too close to rank with confidence. Only some starts reach its moments, and DFT often gives such a metal moments that the real one lacks, so this one's may not be real."]}, "run_times": {"relaxation_and_ground_state": ["The learned potential PET-MAD, first guess at the structure, which DFT may not use (6 atoms): 14 s on 4 vCPUs (AMD EPYC).", "r²SCAN single point, 19 runs: from 6 s (6 atoms, 72 k-points, spin-polarised) to 41 s (12 atoms, 128 k-points, spin-polarised, light settings) on 4 vCPUs (AMD EPYC), summing to 5.9 min.", "r²SCAN single point, 3 runs (12 atoms, 392 k-points, spin-polarised): 12 to 20 s each on 16 vCPUs (AMD EPYC), summing to 50 s.", "r²SCAN relaxation, 4 runs (6 atoms, 288 k-points, spin-polarised): from 20 s (4 steps) to 30 s (5 steps) on 4 vCPUs (AMD EPYC), summing to 1.7 min.", "r²SCAN relaxation (12 atoms, 392 k-points, spin-polarised, 6 steps): 20 s on 16 vCPUs (AMD EPYC).", "r²SCAN single point with band energies (12 atoms, 392 k-points, bands at 127 k-points, spin-polarised): 39 s on 16 vCPUs (AMD EPYC).", "Together these used 60 vCPU-minutes."]}}